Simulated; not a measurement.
{"formula": "TiPtSn", "space_group": "F-43m", "property": "electronic permittivity and Born charges", "method": {"name": "HSE06 perturbation theory, with the ions held, on the structure from r²SCAN", "program": "dft", "known_error": "In our tests of HSE06 on 19 crystals without moments, the electronic permittivity was typically 2% from the measured one, and at worst 35% too low."}, "notes": ["The indices and the reflectance, at normal incidence, hold well below the gap and above the vibrations, and the polarisability is by Clausius and Mossotti's relation.", "The structure's stability wasn't tested in HSE06.", "The values leave out spin–orbit coupling.", "The remaining notes are on the crystal's structure and ground state.", "In an intermetallic compound, boride, carbide or silicide of a transition metal, the gap in r²SCAN can be too wide as well as too narrow.", "With spin–orbit coupling a gap in r²SCAN is usually too narrow, so it needn't be nearer the real one than the gap without."], "caution": "Some of these results are doubtful; see the notes after them.", "values": {"electronic_permittivity": 16.7, "refractive_index": 4.09, "principal_refractive_indices": [4.087, 4.087, 4.087], "birefringence": 0.0, "reflectance_below_the_gap": 0.368, "electronic_polarisability_Å3_per_formula_unit": 11.9, "electronic_permittivity_tensor": [[16.7, 0, 0], [0, 16.7, 0], [0, 0, 16.7]], "born_charges_e": [{"site": "Ti", "mean": 2.91}, {"site": "Pt", "mean": -4.59}, {"site": "Sn", "mean": 1.68}]}, "structure": {"cell": {"a": 6.188}, "sites": [["Ti", "4a", 0, 0, 0], ["Pt", "4c", 0.25, 0.25, 0.25], ["Sn", "4b", 0.5, 0.5, 0.5]], "relaxed_in": "r²SCAN", "starting_structure": "a measured one from the Crystallography Open Database"}, "ground_state": {"method": "r²SCAN", "program": "dft", "energy_above_hull_meV_per_atom": 0, "magnetic_order": "none"}, "notes_on_the_results": {"notes": ["Where the gap without exact exchange is narrow or closed, as it is here, HSE06's electronic permittivity can be far off."]}, "run_times": {"this_property": ["HSE06 single point (3 atoms, 4×4×4 k-mesh): 7 s on 16 vCPUs (AMD EPYC).", "HSE06 DFPT permittivity and Born charges with their ground state (3 atoms, 4×4×4 k-mesh, 4×4×4 k-mesh for the field's response in a reduced basis, 3×3×3 k-mesh for the exact exchange in that response): 49 s on 16 vCPUs (Intel Xeon).", "Together these used 15 vCPU-minutes."]}}